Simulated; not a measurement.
{"formula": "Ca4O3F2", "space_group": "C2/m", "property": "phonon spectrum", "method": {"name": "harmonic phonons by finite displacements in r²SCAN", "program": "The DFT code for the forces and phonopy 4.13 for the interpolation, with our own scripts for the force constants and sums", "known_error": "In our tests of r²SCAN on insulators without moments, the highest optical frequency at Γ, without any longitudinal shift, was typically 1.3% from the measured one (91 crystals) and the entropy at 298 K 1.2% (62), with nine in ten within about 6 and 4%, but one soft polar mode was 30% too low."}, "notes": ["The force constants are from frozen waves at 6 distinct wavevectors, on a superlattice that is at least 6 Å across.", "The LO–TO splitting is from Born charges and ε∞ found by perturbation theory with r²SCAN.", "The optical frequencies at Γ are without the shift of the longitudinal modes.", "On a superlattice under 10 Å across the displacements may be off by 5% or more, since it has few of the long waves on which they rest.", "The sums over the modes are given whether or not the crystal survives to each temperature, and leave out anharmonicity and thermal expansion.", "An instability between the calculated wavevectors could be missed, as could a weak one to a uniform strain.", "The Debye temperature is that of a Debye spectrum with the same mean frequency, and can lie far from the usual one, which rests on the sound waves.", "The dispersion's lines are in the reciprocal axes of the conventional cell, and run from Γ up to the wave that doubles the primitive cell. A point with * is interpolated, which is least sure for the lowest branches, and can make a real mode imaginary. At ζ = 0 the longitudinal modes have their shift for that direction. On a superlattice under 10 Å across, a low mode with * can be off by half or more, as one was in our test of HfVGe.", "Wavevectors q are in the reciprocal axes of the conventional cell.", "The remaining notes are on the crystal's structure and ground state.", "The gap in r²SCAN is typically 20 to 30% too narrow, by our tests."], "structure": {"cell": {"a": 11.384, "b": 3.371, "c": 8.601, "beta": 123.66}, "sites": [["Ca", "4i", 0.23, 0, 0.2945], ["Ca", "4i", 0.4077, 0, 0.108], ["O", "2a", 0, 0, 0], ["O", "4i", 0.1988, 0, 0.8134], ["F", "4i", 0.3668, 0, 0.6199]], "relaxed_in": "r²SCAN", "starting_structure": "a calculated one from the Alexandria database"}, "values": {"has_imaginary_modes": false, "highest_frequency_cm-1": 566, "optical_frequencies_at_gamma_cm-1": [132, 150, 166, 170, 204, 231, 242, 246, 255, 259, 279, 289, 290, 301, 319, 334, 340, 350, 352, 360, 365, 432, 461, 475], "highest_longitudinal_frequency_at_gamma_cm-1": 566, "frequencies_at_zone_boundary_cm-1": {"q = (0, 0, 1/2)": [58, 59, 119, 124, 137, 169, 174, 182, 222, 238, 241, 246, 259, 280, 289, 295, 309, 318, 339, 350, 358, 360, 362, 406, 461, 491, 530], "q = (1, 0, 1/2)": [87, 109, 118, 130, 151, 165, 168, 172, 212, 214, 239, 255, 258, 262, 274, 290, 309, 328, 338, 350, 360, 368, 381, 386, 447, 518, 540], "q = (1, 0, 0)": [99, 101, 127, 137, 151, 153, 171, 204, 206, 231, 240, 254, 257, 258, 285, 290, 291, 313, 328, 340, 350, 356, 361, 439, 469, 512, 524], "q = (1/2, 1/2, 1/2)": [143, 155, 176, 190, 200, 204, 217, 226, 248, 255, 260, 268, 279, 291, 296, 300, 312, 324, 337, 343, 343, 346, 376, 378, 408, 465, 478], "q = (1/2, 1/2, 0)": [144, 145, 178, 182, 191, 208, 223, 237, 250, 254, 255, 266, 287, 293, 301, 303, 308, 324, 332, 334, 340, 353, 369, 380, 408, 465, 484]}, "dispersion_cm-1": {"(ζ, 0, 0)": {"ζ = 0": [0, 0, 0, 132, 150, 166, 170, 204, 231, 242, 255, 259, 262, 279, 289, 290, 310, 333, 340, 350, 352, 360, 365, 425, 457, 475, 530], "ζ = 1/2*": [62, 68, 100, 145, 147, 160, 170, 179, 228, 242, 242, 258, 258, 279, 286, 289, 296, 335, 336, 342, 350, 361, 367, 404, 470, 506, 523], "ζ = 1": [99, 101, 127, 137, 151, 153, 171, 204, 206, 231, 240, 254, 257, 258, 285, 290, 291, 313, 328, 340, 350, 356, 361, 439, 469, 512, 524]}, "(0, ζ, 0)": {"ζ = 0": [0, 0, 0, 132, 150, 170, 175, 204, 231, 246, 246, 255, 259, 279, 290, 301, 313, 319, 334, 340, 352, 360, 365, 432, 461, 475, 566], "ζ = 1/2*": [147, 151, 177, 185, 195, 208, 213, 218, 251, 256, 258, 270, 277, 291, 304, 307, 316, 328, 333, 336, 350, 354, 364, 372, 407, 464, 485], "ζ = 1": [99, 101, 127, 137, 151, 153, 171, 204, 206, 231, 240, 254, 257, 258, 285, 290, 291, 313, 328, 340, 350, 356, 361, 439, 469, 512, 524]}, "(0, 0, ζ)": {"ζ = 0": [0, 0, 0, 132, 150, 166, 170, 204, 240, 242, 249, 255, 259, 284, 289, 290, 306, 322, 340, 350, 352, 360, 365, 406, 459, 475, 538], "ζ = 1/4*": [37, 38, 80, 131, 134, 169, 177, 195, 230, 242, 245, 258, 259, 274, 289, 294, 306, 323, 342, 350, 354, 360, 361, 407, 460, 483, 534], "ζ = 1/2": [58, 59, 119, 124, 137, 169, 174, 182, 222, 238, 241, 246, 259, 280, 289, 295, 309, 318, 339, 350, 358, 360, 362, 406, 461, 491, 530]}}, "density_of_states": {"bin_width_cm-1": 40, "percent_of_modes": [0, 1, 3, 8, 10, 10, 18, 14, 16, 6, 4, 4, 3, 2, 0]}, "mean_frequency_cm-1": 283, "mean_frequency_by_element_cm-1": {"Ca": 239, "O": 353, "F": 267}, "debye_temperature_of_the_mean_frequency_K": 543, "widest_gap_cm-1": 0, "zero_point_energy_meV_per_atom": 52.7, "vibrational_free_energy_meV_per_atom": {"50 K": 53, "100 K": 51, "200 K": 42, "298 K": 25, "600 K": -68, "1000 K": -250}, "vibrational_entropy_J_per_K_mol_atoms": {"50 K": 0.7, "100 K": 4.0, "200 K": 13.3, "298 K": 21.1, "600 K": 37.0, "1000 K": 49.4}, "isochoric_heat_capacity_J_per_K_mol_atoms": {"50 K": 2.0, "100 K": 8.6, "200 K": 17.7, "298 K": 21.1, "600 K": 23.9, "1000 K": 24.6}, "isochoric_specific_heat_at_298_K_J_per_g_K": 0.773, "mean_on_site_force_constant_N_per_m": {"Ca": 155, "O": 126, "F": 86}, "rms_displacement_along_one_axis_at_298_K_Å": {"Ca": 0.078, "O": 0.082, "F": 0.093}, "rms_displacement_along_one_axis_at_0_K_Å": {"Ca": 0.046, "O": 0.058, "F": 0.061}, "rms_displacement_by_axis_at_298_K_Å": {"Ca": {"a": 0.08, "b": 0.074, "c": 0.076}, "O": {"a": 0.081, "b": 0.077, "c": 0.082}, "F": {"a": 0.097, "b": 0.098, "c": 0.09}}}, "ground_state": {"method": "r²SCAN", "program": "dft", "energy_above_hull_meV_per_atom": 75, "magnetic_order": "none"}, "notes_on_the_results": {"notes": ["The zone's boundary is listed only where a wave doubles the cell. The softest mode there has 69% of its kinetic energy on Ca and 22% on O, and moves the atoms mostly along a.", "The spectrum has no gap wider than 6 cm⁻¹."]}, "run_times": {"this_property": ["r²SCAN single point, 86 runs: from 10 s (9 atoms, 80 k-points) to 34 s (18 atoms, 40 k-points) on 4 vCPUs (Intel Xeon), summing to 30 min.", "r²SCAN DFPT permittivity and Born charges with their ground state (9 atoms, 81 k-points, further k-points of its own for the field's response): 5 s on 16 vCPUs (AMD EPYC).", "phonopy, phonon spectrum and thermal properties from given force constants (9 atoms): 5 s on 4 vCPUs (AMD EPYC).", "phonopy, phonon density of states from given force constants (9 atoms): 3 s on 4 vCPUs (AMD EPYC).", "phonopy, phonon dispersion from given force constants (9 atoms): 2 s on 4 vCPUs (AMD EPYC).", "Together these used 2.1 vCPU-hours."]}}